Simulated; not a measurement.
{"formula": "LiMnBO3", "space_group": "P-6", "property": "lattice thermal conductivity", "of": {"temperature_K": 600}, "method": {"name": "the phonons' Boltzmann equation with three-phonon, four-phonon and isotope scattering but none by spins, and wave-like tunnelling between branches, on forces from r²SCAN+U", "program": "The DFT code, phono3py 4.13 and FourPhonon 1.3, with our own scripts for the force constants", "known_error": "In our test of r²SCAN near 300 K on 7 crystals with such strongly damped phonons, it was typically a factor of 1.4 from the measured value, and mostly too low. None of those was a metal or a magnet, or held hydrogen."}, "notes": ["The conductivity is a mean over directions, for the perfect lattice as it is at 0 K, whether or not that survives to this temperature.", "The force constants were fitted to the forces in 40 randomly displaced supercells, with Born charges found by perturbation theory with PBEsol+U, on the crystal as relaxed in that, with a U of 3.9 eV on Mn.", "The strongest bonds set the cubic forces' share, which says little of a loosely held atom.", "The carriers' medians are weighted by the heat that each mode carries, and that of the free path needn't be the product of the other two. These medians follow whichever modes still carry the heat, so more scattering can raise them.", "The carriers' speed along a direction is only its part that way, and the figures that name no direction are of the mean.", "Branches are counted from the lowest at each wavevector.", "The phonons' mesh has 375 wavevectors, and a listed mode's share of the heat is that of all its equivalent wavevectors together. The modes nearest Γ also stand for the longer waves that the mesh misses, so their shares, and those of the lowest frequencies, depend on the mesh. The four-phonon rates are sampled at random, so the lifetime and share of a mode that is scattered mostly that way can be far off.", "Tunnelling between branches is in the conductivity, and is left out of the shares of the heat and of the medians.", "An element's sites are numbered in the order in which the structure lists them.", "The heat capacity and the diffusivity too are the vibrations' alone.", "Wavevectors q are in the reciprocal axes of the conventional cell.", "The remaining notes are on the crystal's structure and ground state.", "In our tests on oxides of divalent Mn or Ni, the gap in r²SCAN with a U was mostly too narrow, by up to 1.8 eV.", "r²SCAN+U can choose the wrong magnetic order, or give one to a crystal that really has none."], "caution": "Some of these results are doubtful; see the notes after them.", "structure": {"cell": {"a": 8.17, "c": 3.132}, "sites": [["Li", "3j", 0.3666, 0.049, 0], ["Mn", "3k", 0.0369, 0.6927, 0.5], ["B", "1a", 0, 0, 0], ["B", "1c", "1/3", "2/3", 0], ["B", "1f", "2/3", "1/3", 0.5], ["O", "3j", 0.0894, 0.8949, 0], ["O", "3j", 0.1388, 0.5833, 0], ["O", "3k", 0.4724, 0.2165, 0.5]], "relaxed_in": "r²SCAN+U (U = 1.7 eV on Mn)", "starting_structure": "a measured one from the Crystallography Open Database"}, "values": {"conductivity_W_per_m_K": 4.4, "conductivity_by_axis_W_per_m_K": {"a": 3.0, "b": 3.0, "c": 7.2}, "isotopically_pure_conductivity_W_per_m_K": 4.5, "conductivity_in_100_nm_grains_W_per_m_K": 3.7, "conductivity_by_axis_within_one_100_nm_grain_W_per_m_K": {"a": 2.5, "b": 2.5, "c": 6.1}, "frequency_below_which_heat_is_carried_in_100_nm_grains_cm-1": {"50%": 86, "90%": 257}, "percent_of_heat_by_the_lowest_three_branches_in_100_nm_grains": 52, "lattice_thermal_diffusivity_mm2_per_s": 1.2, "isochoric_heat_capacity_MJ_per_m3_K": 3.56, "heat_carriers": {"median_free_path_nm": 12, "median_speed_km_per_s": 3.9, "median_lifetime_ps": 3.1, "percent_of_heat_capacity_that_carries_half_the_heat": 1.0}, "heat_carriers_along_the_best_direction": {"median_speed_km_per_s": 3.6, "median_lifetime_ps": 2.0, "percent_of_heat_capacity_that_carries_half_the_heat": 1.6}, "heat_carriers_along_the_worst_direction": {"median_speed_km_per_s": 3.3, "median_lifetime_ps": 7.0, "percent_of_heat_capacity_that_carries_half_the_heat": 0.19}, "frequency_below_which_heat_is_carried_cm-1": {"50%": 75, "90%": 226}, "percent_of_heat_by_frequency_cm-1": {"0 to 50": 25, "50 to 100": 38, "100 to 150": 15, "150 to 200": 8, "200 to 250": 5, "250 to 300": 4, "300 to 350": 2, "over 350": 3}, "percent_of_heat_by_branch": {"1": 23, "2": 25, "3": 8, "4": 6, "5": 10, "6": 4, "7 to 54": 24}, "modes_that_carry_the_most_heat": [{"branch": 2, "at": "q = (1/5, 0, 1/15)", "equivalent_wavevectors": 12, "frequency_cm-1": 46, "speed_km_per_s": 4.7, "lifetime_ps": 13, "percent_of_heat": 8.9}, {"branch": 5, "at": "q = (1/5, 0, 0)", "equivalent_wavevectors": 6, "frequency_cm-1": 73, "speed_km_per_s": 7.3, "lifetime_ps": 7.5, "percent_of_heat": 7.5}, {"branch": 1, "at": "q = (1/5, 0, 1/15)", "equivalent_wavevectors": 12, "frequency_cm-1": 41, "speed_km_per_s": 3.9, "lifetime_ps": 11, "percent_of_heat": 5.2}, {"branch": 2, "at": "q = (1/5, 0, 2/15)", "equivalent_wavevectors": 12, "frequency_cm-1": 65, "speed_km_per_s": 4.5, "lifetime_ps": 8.5, "percent_of_heat": 4.1}, {"branch": 1, "at": "q = (1/5, 1/5, 1/15)", "equivalent_wavevectors": 12, "frequency_cm-1": 54, "speed_km_per_s": 4.9, "lifetime_ps": 5.0, "percent_of_heat": 3.0}, {"branch": 3, "at": "q = (0, 0, 1/15)", "equivalent_wavevectors": 2, "frequency_cm-1": 47, "speed_km_per_s": 6.5, "lifetime_ps": 14, "percent_of_heat": 3.0}, {"branch": 2, "at": "q = (1/5, 0, 0)", "equivalent_wavevectors": 6, "frequency_cm-1": 39, "speed_km_per_s": 4.1, "lifetime_ps": 7.6, "percent_of_heat": 2.5}, {"branch": 1, "at": "q = (1/5, 0, 2/15)", "equivalent_wavevectors": 12, "frequency_cm-1": 49, "speed_km_per_s": 3.6, "lifetime_ps": 7.1, "percent_of_heat": 2.2}], "heat_capacity_weighted_anharmonic_linewidth_percent_of_frequency": 5.5, "cubic_forces_at_classical_thermal_displacements_percent_of_harmonic": 22, "four_phonon_percent_of_heat_carrying_phonons_scattering": 22, "tunnelling_percent_of_conductivity": 14}, "ground_state": {"method": "r²SCAN+U", "program": "dft", "energy_above_hull_meV_per_atom": 0, "magnetic_order": "antiferromagnetic"}, "notes_on_the_results": {"notes": ["The forces are those of the antiferromagnetic state that was calculated, at 0 K. Its spins then have less symmetry than the crystal, so the fit averages the force constants over their domains, and misses the harmonic forces by 0.4%. Heat that the spins carry is left out, and so is their scattering of phonons. That scattering would lower the lattice's part, above all where the spins are disordered. In our test at 300 K, MnF₂, MnO and MnTe, and NiO and Fe₂O₃ with a U, came out at 0.7 to 1.4 times their measured conductivities, but Cr₂O₃ at 3.4 times.", "The conductivity would be 37% higher without four-phonon scattering, and 1% lower in the relaxation-time approximation.", "Our own correction for the longest sound waves, which phono3py's mesh samples poorly, gives 11% of the conductivity.", "The grains' walls are taken to scatter every phonon. The conductivity in grains includes 0.63 W/(m K) of tunnelling, which was calculated again with the walls' scattering added to the modes' widths. The values by axis within one grain include tunnelling.", "Tunnelling isn't calculated again for the mean values without four-phonon scattering and with one isotope of each element, but is held at 0.63 W/(m K).", "By the fitted force constants, the lowest optical mode at Γ is 67 cm⁻¹, moving the atoms mostly along c, with 61% of its kinetic energy on Mn and 39% on O (24% on O2 and 14% on O1); and the lowest mode of the waves that double the cell, at M, is 39 cm⁻¹, moving the atoms mostly along c, with 51% of its kinetic energy on Mn and 42% on O (21% on O2 and 12% on O1). Under 40 cm⁻¹ the fit can be off by tens of cm⁻¹, and can hide a weak instability. A mode can be low because its atoms are heavy, so these shares needn't show which atom is held most loosely.", "At 600 K its phonons are strongly damped. Heat then also shifts their frequencies, which is left out, and can change the value by a third or more.", "A separate calculation of its harmonic spectrum, by frozen waves, found no imaginary mode at its own wavevectors."]}, "run_times": {"this_property": ["Drawing of randomly displaced supercells: 3 s on 4 vCPUs (Intel Xeon).", "r²SCAN+U single point, 44 runs (spin-polarised): from 15 s (108 atoms, 4 k-points) to 82 s (180 atoms, 6 k-points) on 16 vCPUs (AMD EPYC), summing to 23 min.", "PBEsol+U single point, 2 runs (36 atoms, spin-polarised): 14 s (36 k-points) and 23 s (120 k-points) on 16 vCPUs (AMD EPYC).", "PBEsol+U relaxation (36 atoms, 36 k-points, spin-polarised, 5 steps): 16 s on 16 vCPUs (AMD EPYC).", "PBEsol+U single point with band energies, 2 runs (36 atoms, 120 k-points, spin-polarised): 40 s (bands at 15 k-points) and 68 s (bands at 74 k-points) on 16 vCPUs (AMD EPYC).", "PBEsol+U DFPT permittivity and Born charges with their ground state (36 atoms, 50 k-points, further k-points of its own for the field's response, spin-polarised): 2.3 min on 16 vCPUs (AMD EPYC).", "phono3py and FourPhonon, phonon Boltzmann transport with three-phonon scattering and randomly sampled four-phonon processes, after a fit of force constants to given forces (18 atoms, 375 three-phonon q-points): 4.4 min on 16 vCPUs (AMD EPYC).", "Together these used 8.7 vCPU-hours."]}}